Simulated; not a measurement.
{"formula": "Co5Ir", "space_group": "Cmmm", "property": "optical response and colour of a metal", "method": {"name": "r²SCAN", "program": "dft", "known_error": "In our tests on 21 metals, its reflectance near 633 nm missed the measured one by 4 percentage points in the median, but by 19 to 28 in copper, TiN and AuAl₂, and in an earlier test by 38 in VN."}, "notes": ["The spectrum is that of independent particles, without local fields or spin–orbit coupling. The free electrons' damping isn't calculated, but taken as 0.1 eV. The transitions between bands are smeared by 0.1 eV, and their lifetimes, which would smooth peaks and dips, are left out.", "A reflectance is a flat surface's at normal incidence, and the colour is that of its mirror reflection in daylight. They and ε are means over polarisations. The film is free-standing and has that mean ε, and the sunlight is AM1.5G. The sphere is far smaller than the wavelength, and a value for a range is a mean over photon energy. The dip is the lowest clear local minimum from 390 to 750 nm, and its place is only rough.", "These are the figures of the magnetic order that is given, and can change much with that order. The plasma energy and colour can be far off if the moments are false.", "The lowest plasmon is taken as the first energy at which ε₁ rises through zero with an ε₂ under 2, or under 5 if that zero is sharp. The strongest peak of energy loss can lie far higher. Over 8 eV ε₁ often grazes zero, so the plasmon can be many eV wide, and another zero could have counted. Its energy hasn't been tested against measurement.", "The remaining notes are on the crystal's structure and ground state.", "r²SCAN puts the magnetic metals Cr, Fe and Co too low in energy beside many of their compounds, so one that has been made can seem unstable, most of all where that element is among its competing phases.", "The magnetic orders were compared without spin–orbit coupling, which is strong on Ir, and can change which is lowest.", "r²SCAN can give a metal moments that are too large, or that the real one lacks, and can choose the wrong order."], "structure": {"cell": {"a": 3.612, "b": 10.766, "c": 3.589}, "sites": [["Co", "2a", 0, 0, 0], ["Co", "4i", 0, 0.3292, 0], ["Co", "4j", 0, 0.1697, 0.5], ["Ir", "2c", 0.5, 0, 0.5]], "relaxed_in": "r²SCAN", "starting_structure": "a calculated one from the Alexandria database"}, "values": {"unscreened_plasma_energy_of_free_electrons_eV": 6.5, "least_unscreened_plasma_energy_over_polarisations_eV": 6.23, "polarisation_of_plasmon_and_onset": "none, as they are those of the mean ε", "lowest_plasmon_eV": 21.77, "interband_onset_eV": null, "reflectance_percent": {"450 nm": 58, "550 nm": 65, "633 nm": 64, "650 nm": 64}, "permittivity_at_633_nm": {"ε1": -8.1, "ε2": 26}, "dip_in_reflectance": {"wavelength_nm": 460, "reflectance_percent": 58}, "interband_ε2": {"0.5 eV": 70, "0.75 eV": 39, "1 eV": 33, "1.25 eV": 37, "1.5 eV": 32, "2 eV": 26, "3 eV": 19, "5 eV": 5.7}, "plasmonic_quality_−ε1/ε2_at_633_nm": 0.31, "colour_CIELAB": {"L*": 84, "a*": -1, "b*": 5, "C*": 5}, "sunlight_absorbed_by_an_opaque_piece_percent": 31, "daylight_through_a_10_nm_film_percent": 18, "width_of_hyperbolic_range_eV": 0.0, "absorption_of_a_small_sphere_in_water_um2_per_um3": {"400 to 700 nm": 12, "700 to 1350 nm": 3.8}, "mean_interband_ε2_from_800_to_2500_nm": 40}, "ground_state": {"method": "r²SCAN", "program": "dft", "energy_above_hull_meV_per_atom": 19, "magnetic_order": "ferromagnetic"}, "notes_on_the_results": {"notes": ["The free electrons' plasma energy is 6.50 eV (6.6 along a, 6.2 along b and 6.7 along c). The mean ε₁ first rises through zero at 10.76 eV, but with an ε₂ of 2.4 that is too damped to count as a plasmon. With such a loss a zero counts only if its width is under a fifth of its energy, and this one's width is 10.64 eV. The lowest zero that is sharp, or has little loss, is the plasmon at 21.77 eV.", "The mean ε₂ of the transitions between bands is already over 1 at 0.3 eV, the lowest energy that is looked at, so no onset is given. A clear window, in which it stays under 1 just above the plasmon, is looked for only where the plasmon lies under 5 eV.", "At 633 nm, depending on the polarisation, it reflects 65% along a, 63% along b and 64% along c, a contrast of 3 points by the unrounded values.", "The absorption of a small sphere of it in water has no strong, clear peak between 0.5 and 5 eV, but rises to 92 μm² per μm³ by 5 eV. The sphere's plasmon needs ε₁ near −3.5 and a small ε₂.", "From 7.22 eV to 7.46 eV, ε₁ is negative for one polarisation and positive for another. But to count as hyperbolic it has to be larger in size than ε₂ in both, and no such range is 0.05 eV wide. Within that stretch it comes nearest at 7.36 eV, where ε is 0.15 + 4.1i along a, −0.45 + 3.8i along b and 0.18 + 4.1i along c."]}, "run_times": {"this_property": ["r²SCAN single point with independent-particle optics (6 atoms, 1,344 k-points, 672-point k-mesh for the optics, 112 bands, k·p interpolation between the k-points, spin-polarised): 3.6 min on 4 vCPUs (AMD EPYC)."]}}